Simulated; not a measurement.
{"formula": "Li2AlH5", "space_group": "Cmcm", "property": "effective masses", "method": {"name": "r²SCAN without spin–orbit coupling or phonons, as the bare bands' conductivity masses, averaged over each edge's carriers at 300 K", "program": "The DFT code and BoltzTraP2 26.3.1", "known_error": "In our tests against HSE06 with spin–orbit coupling, r²SCAN's mean masses were 8% off for the electrons of 12 semiconductors and 13% off for the holes of nine, which were mostly too light."}, "notes": ["A carrier's mass is the harmonic mean over directions.", "The distance to the next band is the least at one k-point, among the states within 0.1 eV of the edge.", "Coordinates of k are in the reciprocal axes of the conventional cell.", "The remaining notes are on the crystal's structure and ground state.", "The gap in r²SCAN is typically 20 to 30% too narrow, by our tests."], "values": {"electron_mass_mₑ": 0.58, "electron_masses_by_direction_mₑ": {"along a": 0.53, "along c": 0.6, "along b": 0.62}, "electron_density_of_states_mass_mₑ": 0.9, "effective_density_of_conduction_states_at_300_K_per_cm3": 2.1e+19, "conduction_bottom_at": "near k = (0.34, 0, 0)", "distance_to_the_next_conduction_band_eV": 1.23, "hole_mass_mₑ": 1.4, "hole_masses_by_direction_mₑ": {"along c": 0.71, "along b": 1.6, "along a": 8.2}, "hole_density_of_states_mass_mₑ": 2.1, "effective_density_of_valence_states_at_300_K_per_cm3": 7.4e+19, "valence_top_at": "Γ", "distance_to_the_next_valence_band_eV": 0.33}, "structure": {"cell": {"a": 3.479, "b": 9.494, "c": 9.107}, "sites": [["Li", "8f", 0, 0.1362, 0.0622], ["Al", "4c", 0, 0.8271, 0.25], ["H", "4c", 0, 0.3048, 0.25], ["H", "8f", 0, 0.0503, 0.6181], ["H", "8f", 0, 0.2993, 0.6086]], "relaxed_in": "r²SCAN", "starting_structure": "a calculated one, made by putting other elements into a structure from the Materials Project or the Crystallography Open Database and relaxing it with the learned potential PET-OMat"}, "ground_state": {"method": "r²SCAN", "program": "dft", "energy_above_hull_meV_per_atom": 20, "magnetic_order": "none"}, "run_times": {"this_property": ["r²SCAN single point with band energies, 2 runs (16 atoms, 80 k-points): 6 s (bands at 1 k-point) and 10 s (bands at 78 k-points) on 4 vCPUs (Intel Xeon).", "r²SCAN single point with band energies, 4 runs (16 atoms, 80 k-points): from 5 s (bands at 251 k-points) to 8 s (bands at 320 k-points) on 16 vCPUs (Intel Xeon), summing to 25 s.", "BoltzTraP2, band interpolation and Boltzmann transport (16 atoms, 4 bands, 575 irreducible k-points): 8 s on 4 vCPUs (AMD EPYC).", "Together these used 8.3 vCPU-minutes."]}}